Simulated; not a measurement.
{"formula": "C2H2N4O3", "space_group": "P2_1/c", "property": "electric field gradients and quadrupole couplings", "method": {"name": "r²SCAN+rVV10", "program": "dft", "known_error": "In our tests on 74 crystals, 83 quadrupole couplings of various elements lay typically 10% from the measured ones, and within 25% four times in five, though small ones can be far off."}, "notes": ["The gradients are for atoms at rest. Vzz is the tensor's principal value of largest size. A coupling is the size of eQVzz/h, for the isotope's tabulated quadrupole moment Q (Stone, IAEA, INDC(NDS)-0833, 2021). A site's number counts its element's sites in the structure's order.", "Our tests had no ²H, and no ¹⁴N in a molecule. Where water or a CH₃, NH₃ or NH₄ group turns, a measured coupling is an average, and can be far smaller.", "The remaining notes are on the crystal's structure and ground state.", "In a crystal of molecules, the gap in r²SCAN+rVV10 was typically 35 to 45% narrower than by G₀W₀ in our tests."], "caution": "Some of these results are doubtful; see the notes after them.", "structure": {"cell": {"a": 9.302, "b": 5.327, "c": 8.937, "beta": 102.99}, "sites": [["C", "4e", 0.201, 0.2388, 0.2737], ["C", "4e", 0.2635, 0.5472, 0.1413], ["H", "4e", 0.0431, -0.0239, 0.6786], ["H", "4e", 0.4248, 0.0994, 0.3121], ["O", "4e", 0.134, 0.6256, 0.5195], ["O", "4e", 0.1359, 0.088, 0.3387], ["O", "4e", 0.362, 0.6738, 0.4995], ["N", "4e", 0.1492, 0.0481, 0.6926], ["N", "4e", 0.2527, 0.7347, 0.5465], ["N", "4e", 0.3464, 0.228, 0.2638], ["N", "4e", 0.3848, 0.0816, 0.6818]], "relaxed_in": "r²SCAN+rVV10", "starting_structure": "a measured one from the Crystallography Open Database"}, "values": {"sites": {"C1": {"Vzz_1e21_V_per_m2": -1.59, "asymmetry": 0.86}, "C2": {"Vzz_1e21_V_per_m2": 1.54, "asymmetry": 0.04}, "H1": {"Vzz_1e21_V_per_m2": 2.42, "asymmetry": 0.16, "isotope": "2H", "quadrupole_coupling_size_MHz": 0.168, "highest_NQR_line_MHz": 0.132}, "H2": {"Vzz_1e21_V_per_m2": 3.01, "asymmetry": 0.19, "isotope": "2H", "quadrupole_coupling_size_MHz": 0.208, "highest_NQR_line_MHz": 0.166}, "O1": {"Vzz_1e21_V_per_m2": -22.4, "asymmetry": 0.63, "isotope": "17O", "quadrupole_coupling_size_MHz": 13.9, "highest_NQR_line_MHz": 3.9}, "O2": {"Vzz_1e21_V_per_m2": 11.6, "asymmetry": 0.94, "isotope": "17O", "quadrupole_coupling_size_MHz": 7.16, "highest_NQR_line_MHz": 1.91}, "O3": {"Vzz_1e21_V_per_m2": -21.7, "asymmetry": 0.74, "isotope": "17O", "quadrupole_coupling_size_MHz": 13.5, "highest_NQR_line_MHz": 3.72}, "N1": {"Vzz_1e21_V_per_m2": -5.67, "asymmetry": 0.64, "Vzz_axis": "at 90° to the line to its nearest atom, an H", "isotope": "14N", "quadrupole_coupling_size_MHz": 2.8, "highest_NQR_line_MHz": 2.55}, "N2": {"Vzz_1e21_V_per_m2": -1.2, "asymmetry": 0.65, "Vzz_axis": "at 60° to its shortest bond (to O)", "isotope": "14N", "quadrupole_coupling_size_MHz": 0.595, "highest_NQR_line_MHz": 0.542}, "N3": {"Vzz_1e21_V_per_m2": -7.75, "asymmetry": 0.81, "Vzz_axis": "at 89° to the line to its nearest atom, an H", "isotope": "14N", "quadrupole_coupling_size_MHz": 3.83, "highest_NQR_line_MHz": 3.65}, "N4": {"Vzz_1e21_V_per_m2": -8.39, "asymmetry": 0.69, "Vzz_axis": "at 36° to its shortest bond (to C)", "isotope": "14N", "quadrupole_coupling_size_MHz": 4.15, "highest_NQR_line_MHz": 3.82}}}, "ground_state": {"method": "r²SCAN+rVV10", "program": "dft", "energy_above_hull_meV_per_atom": 440, "magnetic_order": "none"}, "notes_on_the_results": {"notes": ["By Löwdin's projections, N1's p orbital along the axis of Vzz holds 1.52 electrons, and the two across it 1.25 each on average; N3's p orbital along the axis of Vzz holds 1.54 electrons, and the two across it 1.18 each on average; N4's p orbital along the axis of Vzz holds 1.52 electrons, and the two across it 1.11 each on average. These counts move charge from anions to cations, so they compare only between sites with like neighbours, and to about 0.03 electron. In our tests such counts followed large changes of a gradient, but not always those of about 10%.", "Where the asymmetry is near 1, Vzz's sign and axis say little."]}, "run_times": {"this_property": ["r²SCAN+rVV10 single point with electric field gradients (44 atoms, 100 k-points): 18 s on 16 vCPUs (Intel Xeon).", "r²SCAN+rVV10 single point (44 atoms, 100 k-points): 41 s on 16 vCPUs (Intel Xeon).", "Together these used 16 vCPU-minutes."]}}